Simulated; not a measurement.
{"formula": "CoCl2·2H2O", "space_group": "C2/m", "property": "lattice thermal conductivity", "of": {"temperature_K": 300}, "method": {"name": "harmonic phonons by finite displacements in r²SCAN+U+rVV10", "program": "Our DFT code for the forces and phonopy 4.13 for the interpolation, with our own scripts for the force constants and sums", "known_error": "In our tests of r²SCAN, 11 of 136 crystals with a measured structure had an imaginary mode, and in 7 crystals whose lowest mode was at 20i to 73i cm⁻¹, VASP's lay within 9 cm⁻¹ of it."}, "notes": ["The remaining notes are on the crystal's structure and ground state.", "In our tests on oxides, the gap in r²SCAN with a U missed measured ones by 0.5 eV on average, and was about as often too wide as too narrow.", "r²SCAN+U+rVV10 can choose the wrong magnetic order, or give one to a crystal that really has none."], "caution": "Some of these results are doubtful; see the notes after them.", "values": {"conductivity_W_per_m_K": null}, "structure": {"cell": {"a": 7.231, "b": 8.457, "c": 3.51, "beta": 97.61}, "sites": [["Co", "2a", 0, 0, 0], ["O", "4g", 0, 0.2395, 0], ["H", "8j", 0.09, 0.3074, 0.1532], ["Cl", "4i", 0.2419, 0, 0.5619]], "relaxed_in": "r²SCAN+U+rVV10 (U = 2.3 eV on Co)", "starting_structure": "a measured one from the Crystallography Open Database"}, "ground_state": {"method": "r²SCAN+U+rVV10", "program": "our DFT code", "energy_above_hull_meV_per_atom": 2, "magnetic_order": "antiferromagnetic"}, "notes_on_the_results": {"notes": ["No conductivity was calculated, since the Boltzmann equation needs every phonon to be real.", "There are imaginary modes at 1 of the 6 wavevectors that were calculated. The lowest calculated mode is 25i cm⁻¹ at Γ. It has 49% of its kinetic energy on Cl and 49% on O. O moves furthest. So the crystal would probably distort at 0 K, unless zero-point motion prevents it. Heat can make such a structure stable, which harmonic phonons can't show."]}, "run_times": {"this_property": ["Our DFT code, r²SCAN+U+rVV10 single point, 76 runs (spin-polarised): from 11 s (18 atoms, 96 k-points) to 55 s (36 atoms, 48 k-points) on 16 vCPUs (AMD EPYC), summing to 44 min.", "Our DFT code, PBEsol+U single point, 4 runs (18 atoms, spin-polarised): from 7 s (24 k-points, light settings) to 15 s (48 k-points) on 4 vCPUs (AMD EPYC), summing to 47 s.", "Our DFT code, PBEsol+U search for the lowest filling of the orbitals, 2 runs (18 atoms, 12 k-points, spin-polarised, light settings): 5 to 40 s each on 4 vCPUs (AMD EPYC).", "Our DFT code, PBEsol+U relaxation, 3 runs (18 atoms, spin-polarised): from 8 s (48 k-points, 2 steps) to 20 s (48 k-points, 12 steps) on 16 vCPUs (AMD EPYC), summing to 46 s.", "Our DFT code, PBEsol+U single point with band energies, 2 runs (18 atoms, 180 k-points, spin-polarised): 7 s (bands at 41 k-points) and 13 s (bands at 104 k-points) on 16 vCPUs (AMD EPYC).", "Our DFT code, PBEsol+U DFPT permittivity and Born charges with their ground state (18 atoms, 72 k-points, further k-points of its own for the field's response, spin-polarised): 40 s on 16 vCPUs (AMD EPYC).", "phonopy, phonon spectrum and thermal properties from given force constants (9 atoms): 3 s on 4 vCPUs (AMD EPYC).", "phonopy, phonon density of states from given force constants (9 atoms): 2 s on 4 vCPUs (AMD EPYC).", "Together these used 12 vCPU-hours."]}}